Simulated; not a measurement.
{"formula": "CaMgPd2", "space_group": "P4/mmm", "property": "Bader charges", "method": {"name": "r²SCAN, with Bader's analysis of the density", "program": "our DFT code", "known_error": "In our tests on over 100 crystals, our DFT code's and VASP's mean charges of an element differed by 0.01 e in the median, and by about 0.3 e at most, in perchlorates, where our DFT code's match a calculation with all the electrons."}, "notes": ["A Bader charge is not an oxidation state: in a salt it's usually smaller, and in an alloy it also counts how the atoms share the space.", "Our own script averages the atoms' charges, and gives any maximum of the density on a bond between two like atoms of a non-metal or metalloid to those atoms.", "Electrons between the atoms, as in an electride, count as an atom's unless the density has a maximum there."], "values": {"mean_charges_e": {"Ca": 1.3, "Mg": 1.55, "Pd": -1.42}, "mean_basin_volumes_Å3": {"Ca": 12.1, "Mg": 6.4, "Pd": 27.6}}, "structure": {"cell": {"a": 4.699, "c": 3.346}, "sites": [["Ca", "1a", 0, 0, 0], ["Mg", "1c", 0.5, 0.5, 0], ["Pd", "2e", 0, 0.5, 0.5]], "relaxed_in": "r²SCAN", "starting_structure": "a calculated one from the Alexandria database"}, "ground_state": {"method": "r²SCAN", "program": "our DFT code", "energy_above_hull_meV_per_atom": 65, "magnetic_order": "none"}, "run_times": {"this_property": ["Our DFT code, r²SCAN single point with Bader charges (4 atoms, 2,744 k-points): 26 s on 4 vCPUs (Intel Xeon)."]}}